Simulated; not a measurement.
{"formula": "MgGa4Al", "space_group": "P-6m2", "property": "optical response and colour of a metal", "method": {"name": "r²SCAN", "program": "dft", "known_error": "In our tests on 21 metals, its reflectance near 633 nm missed the measured one by 4 percentage points in the median, but by 19 to 28 in copper, TiN and AuAl₂, and in an earlier test by 38 in VN."}, "notes": ["The spectrum is that of independent particles, without local fields or spin–orbit coupling. The free electrons' damping isn't calculated, but taken as 0.1 eV. The transitions between bands are smeared by 0.1 eV, and their lifetimes, which would smooth peaks and dips, are left out.", "A reflectance is a flat surface's at normal incidence, and the colour is that of its mirror reflection in daylight. They and ε are means over polarisations. The film is free-standing and has that mean ε, and the sunlight is AM1.5G. The sphere is far smaller than the wavelength, and a value for a range is a mean over photon energy.", "The lowest plasmon is taken as the first energy at which ε₁ rises through zero with an ε₂ under 2, or under 5 if that zero is sharp. The strongest peak of energy loss can lie far higher. Over 8 eV ε₁ often grazes zero, so the plasmon can be many eV wide, and another zero could have counted. Its energy hasn't been tested against measurement."], "values": {"unscreened_plasma_energy_of_free_electrons_eV": 6.58, "least_unscreened_plasma_energy_over_polarisations_eV": 5.65, "polarisation_of_plasmon_and_onset": "across c", "lowest_plasmon_eV": 13.96, "interband_onset_eV": null, "reflectance_percent": {"450 nm": 82, "550 nm": 78, "633 nm": 75, "650 nm": 74}, "permittivity_at_633_nm": {"ε1": -25, "ε2": 47}, "interband_ε2": {"0.5 eV": 50, "0.75 eV": 78, "1 eV": 71, "1.25 eV": 77, "1.5 eV": 67, "2 eV": 45, "3 eV": 15, "5 eV": 2.6}, "plasmonic_quality_−ε1/ε2_at_633_nm": 0.54, "colour_CIELAB": {"L*": 91, "a*": -1, "b*": -3, "C*": 3}, "sunlight_absorbed_by_an_opaque_piece_percent": 23, "daylight_through_a_10_nm_film_percent": 7, "width_of_hyperbolic_range_eV": 0.0, "absorption_of_a_small_sphere_in_water_um2_per_um3": {"400 to 700 nm": 4.9, "700 to 1350 nm": 2.0}, "mean_interband_ε2_from_800_to_2500_nm": 71}, "structure": {"cell": {"a": 4.296, "c": 6.859}, "sites": [["Mg", "1a", 0, 0, 0], ["Ga", "2h", "1/3", "2/3", 0.1977], ["Ga", "2i", "2/3", "1/3", 0.3084], ["Al", "1b", 0, 0, 0.5]], "relaxed_in": "r²SCAN", "starting_structure": "a calculated one from the Open Quantum Materials Database"}, "ground_state": {"method": "r²SCAN", "program": "dft", "energy_above_hull_meV_per_atom": 87, "magnetic_order": "none"}, "notes_on_the_results": {"notes": ["The free electrons' plasma energy is 6.58 eV (7.0 across c and 5.7 along c). The plasmon is given for light polarised across c, where the crystal conducts best. That polarisation's ε₁ first rises through zero at 1.19 eV, but with an ε₂ of 63 that is too damped to count as a plasmon. The lowest zero that is sharp, or has little loss, is the plasmon at 13.96 eV.", "Up to 8 eV, the mean ε₂ of the transitions between bands has a local peak of 82 at 1.3 eV. For light polarised across c, the ε₂ of the transitions between bands is already over 1 at 0.3 eV, the lowest energy that is looked at, so no onset is given. A clear window, in which it stays under 1 just above the plasmon, is looked for only where the plasmon lies under 5 eV.", "At 633 nm, by axis, ε is −38 + 51i across c and −0.02 + 38i along c. Depending on the polarisation, it reflects 80% across c and 64% along c, a contrast of 17 points by the unrounded values.", "The absorption of a small sphere of it in water has no strong, clear peak between 0.5 and 5 eV, but rises to 42 μm² per μm³ by 5 eV. The sphere's plasmon needs ε₁ near −3.5 and a small ε₂.", "From 0.73 eV to 1.17 eV, ε₁ is negative for one polarisation and positive for another, and that is the widest of several such stretches. But to count as hyperbolic it has to be larger in size than ε₂ in both, and no such range is 0.05 eV wide. Within that stretch it comes nearest at 0.84 eV, where ε is −45 + 86i across c and 34 + 42i along c."]}, "run_times": {"this_property": ["r²SCAN single point with independent-particle optics (6 atoms, 700 k-points, 67 bands, k·p interpolation between the k-points): 2.0 min on 4 vCPUs (Intel Xeon)."]}}